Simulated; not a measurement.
{"formula": "Sr3Pt4Sn4", "space_group": "I-43m", "property": "Mössbauer parameters", "of": {"nucleus": "119Sn"}, "method": {"name": "r²SCAN", "program": "dft", "known_error": "In our tests its isomer shifts missed 27 measured ones by 0.12 mm/s on average, and its splittings were typically a quarter off, and too large for tin(II)."}, "notes": ["The parameters are for atoms at rest. Velocities are for the γ ray of 23.87 keV. The splitting has the sign of eQVzz, for the excited level's tabulated quadrupole moment Q of −132 mb (Stone, IAEA, INDC(NDS)-0833, 2021).", "The isomer shift is against CaSnO₃ or SnO₂, from the density at the nucleus by a straight line that is fitted to the measured shifts of 27 sites. How well it ranks similar crystals hasn't been tested.", "Spin–orbit coupling is left out, which can move the gradients at and beside Pt and Sn. In our tests it moved some heavy elements' by next to nothing, and Bi's in Bi₂Se₃ by over half."], "structure": {"cell": {"a": 8.311}, "sites": [["Sr", "6b", 0, 0.5, 0.5], ["Pt", "8c", 0.1746, 0.1746, 0.1746], ["Sn", "8c", 0.3529, 0.3529, 0.3529]], "relaxed_in": "r²SCAN", "starting_structure": "a calculated one from the Open Quantum Materials Database"}, "values": {"sites": {"Sn": {"isomer_shift_mm_per_s": 1.76, "quadrupole_splitting_mm_per_s": 0.15, "Vzz_1e21_V_per_m2": -1.76, "asymmetry": 0, "Vzz_axis": "along ⟨111⟩ (towards a neighbouring Pt)"}}}, "ground_state": {"method": "r²SCAN", "program": "dft", "energy_above_hull_meV_per_atom": 87, "magnetic_order": "none"}, "notes_on_the_results": {"notes": ["At Sn, a coarser mesh of k-points changes the quadrupole splitting by 0.01 mm/s.", "By Löwdin's projections, Sn's valence shell holds 1.38 s and 2.79 p electrons, of which the p orbital along the axis of Vzz holds 0.87 electrons, and the two across it 0.96 each on average. These counts move charge from anions to cations, so they compare only between sites with like neighbours, and to about 0.03 electron. In our tests an imbalance of under 0.2 electron followed the gradient poorly. In a few test crystals an s electron was worth about +3.6 mm/s of shift, and a p electron −0.4."]}, "run_times": {"this_property": ["r²SCAN single point with electric field gradients, 2 runs (11 atoms): 20 s (7×7×7 k-mesh) and 30 s (9×9×9 k-mesh) on 4 vCPUs (Intel Xeon).", "r²SCAN single point (11 atoms, 7×7×7 k-mesh): 45 s on 4 vCPUs (Intel Xeon).", "Together these used 6.3 vCPU-minutes."]}}